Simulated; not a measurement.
{"formula": "CoFeCm2O6", "space_group": "P2_1/c", "property": "magnetic ground state among collinear orders", "method": {"name": "r²SCAN+U (U = 2.3 eV on Co and 2.5 eV on Fe)", "program": "dft", "known_error": "On oxides and halides with a U in our tests, it told rightly whether a magnet has a net moment or is an antiferromagnet in 158 of 184, missed measured ordered moments by 0.3 μB on average, and gave an order to 10 of 11 that really have none."}, "notes": ["The moments are spins alone, and a site's is that within a sphere whose radius is about 0.4 of its atom's shortest bond.", "A label such as O1 counts that element's sites, in the structure's order.", "The values with spin–orbit coupling rest on a further run, with no atom moved and the spins started along c. All the others leave it out.", "Nearly all the compounds of Cm from which the hull is built are copies of like elements' compounds, so a missing competing phase is likelier than usual.", "The fillings of the 5f orbitals in these states weren't compared, so some of the difference between them may not be a coupling of the spins.", "In our tests on oxides, the gap in r²SCAN with a U missed measured ones by 0.5 eV on average, and was about as often too wide as too narrow.", "With spin–orbit coupling a gap in r²SCAN+U is usually too narrow, so it needn't be nearer the real one than the gap without."], "caution": "Some of these results are doubtful; see the notes after them.", "structure": {"cell": {"a": 5.365, "b": 5.517, "c": 9.329, "beta": 124.92}, "sites": [["Co", "2a", 0, 0, 0], ["Fe", "2d", 0.5, 0, 0.5], ["Cm", "4e", 0.2371, 0.0539, 0.7498], ["O", "4e", 0.1558, 0.2114, 0.4546], ["O", "4e", 0.2441, 0.7034, 0.4549], ["O", "4e", 0.331, 0.0203, 0.2456]], "relaxed_in": "r²SCAN+U (U = 2.3 eV on Co and 2.5 eV on Fe)", "starting_structure": "a guess, made by putting other elements into another crystal's structure, with its cell estimated from like compounds, by learned potentials and a fit to DFT's volumes"}, "values": {"magnetic_order": "ferrimagnetic", "kind_of_order_is_decided_in_this_method": true, "net_moment_μB_per_formula_unit": 9.0, "magnetisation_T": 0.93, "site_moments_μB": {"Co": -0.16, "Fe": -3.91, "Cm": 6.38, "O1": -0.09, "O2": -0.08, "O3": -0.08}, "with_spin_orbit": {"sizes_of_spin_moments_μB": {"Co": 0.15, "Fe": 3.9, "Cm": 6.19}, "net_spin_moment_μB_per_formula_unit": 8.67}, "without_it_on_the_same_k_points": {"sizes_of_spin_moments_μB": {"Co": 0.16, "Fe": 3.91, "Cm": 6.38}, "net_spin_moment_μB_per_formula_unit": 9.0}, "list_of_orders": [{"order": "the ground state's order (spins opposed in all of the Cm–Fe pairs at 3.13 Å, none of the Cm–Cm pairs at 3.76 Å, none at 5.16 Å and none at 5.18 Å)", "energy_meV_per_magnetic_atom": -28}, {"order": "spins opposed in 3/4 of the Cm–Fe pairs at 3.13 Å, half of the Cm–Cm pairs at 3.76 Å, half at 5.16 Å and half at 5.18 Å", "energy_meV_per_magnetic_atom": -25}, {"order": "spins opposed in half of the Cm–Fe pairs at 3.13 Å, all of the Cm–Cm pairs at 3.76 Å, none at 5.16 Å and none at 5.18 Å", "energy_meV_per_magnetic_atom": -23}, {"order": "spins opposed in half of the Cm–Fe pairs at 3.13 Å, all of the Cm–Cm pairs at 3.76 Å, all at 5.16 Å and all at 5.18 Å", "energy_meV_per_magnetic_atom": -19.7}, {"order": "parallel spins", "energy_meV_per_magnetic_atom": 0}]}, "ground_state": {"method": "r²SCAN+U", "program": "dft", "energy_above_hull_meV_per_atom": 5}, "notes_on_the_results": {"notes": ["By their coarse meshes of k-points, the list's energies can be several meV off.", "Spins are opposed in all of the Cm–Fe pairs at 3.12 Å and in all at 3.26 Å. The pairs that O bridges at over 140° are Co–O–Fe at 3.82 Å (152°) and 3.85 Å (152°), all parallel; and Cm–O–Cm at 5.15 Å (160°), all parallel.", "This is the lowest state found from 27 collinear starts. The list's distances and energies, per Fe or Cm atom, are from rougher runs with fewer k-points, on the structure relaxed from parallel spins. With the two compared states relaxed and with the full k-points, this state lies 29 meV per Fe or Cm atom below parallel spins. The list leaves out further states, from −17.3 up.", "A run that starts from free atoms' orbitals, with high parallel spins, ends instead in a metal. Before DFT's relaxation, which may have begun from a structure that a learned potential had relaxed, that lies 62 meV per atom above the lowest state that a search of the orbitals finds."]}}